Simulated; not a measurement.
{"formula": "Co3GeSi2", "space_group": "P6/mmm", "property": "phonon spectrum", "method": {"name": "harmonic phonons by finite displacements in r²SCAN", "program": "Our DFT code for the forces and phonopy 4.13 for the interpolation, with our own scripts for the force constants and sums", "known_error": "In our tests of r²SCAN, 11 of 136 crystals with a measured structure had an imaginary mode, and in 7 crystals whose lowest mode was at 20i to 73i cm⁻¹, VASP's lay within 9 cm⁻¹ of it."}, "notes": ["The force constants are from frozen waves at 12 distinct wavevectors, on a superlattice that is at least 14 Å across.", "The electrons are smeared by 0.15 eV, which weakens any anomaly that comes from the Fermi surface.", "The zone's boundary is listed only where a wave doubles the cell.", "In a metal an imaginary mode can depend on the functional: in our test on a compound without moments, one of about 70i cm⁻¹ in r²SCAN was a real 75 in PBEsol.", "The k-points can move a metal's low modes far: in our tests a denser mesh raised one by half in one metal, and made a large imaginary one real in another.", "The dispersion's lines are in the reciprocal axes of the conventional cell, and run from Γ up to the wave that doubles the primitive cell. A point with * is interpolated, which is least sure for the lowest branches, and can make a real mode imaginary.", "A negative frequency is an imaginary one.", "The remaining notes are on the crystal's structure and ground state.", "r²SCAN puts the magnetic metals Cr, Fe and Co too low in energy beside many of their compounds, so one that has been made can seem unstable, most of all where that element is among its competing phases."], "caution": "Some of these results are doubtful; see the notes after them.", "values": {"has_imaginary_modes": true, "most_imaginary_frequency_cm-1": -122, "most_imaginary_at": "Γ", "highest_frequency_cm-1": 489, "optical_frequencies_at_gamma_cm-1": [-122, 154, 161, 161, 189, 189, 253, 253, 291, 291, 345, 345, 410, 440, 443], "frequencies_at_zone_boundary_cm-1": {"A": [-55, 97, 97, 130, 130, 138, 209, 209, 253, 257, 257, 279, 302, 302, 323, 323, 478, 489], "M": [-52, 127, 136, 144, 154, 167, 202, 203, 223, 229, 242, 260, 288, 316, 358, 394, 437, 438], "L": [64, 102, 105, 149, 167, 193, 205, 221, 228, 255, 288, 292, 304, 307, 310, 311, 448, 466]}, "dispersion_cm-1": {"(ζ, 0, 0)": {"ζ = 0": [-122, 0, 0, 0, 154, 161, 161, 189, 189, 253, 253, 291, 291, 345, 345, 410, 440, 443], "ζ = 1/8*": [-111, 40, 43, 72, 152, 162, 162, 190, 196, 252, 258, 289, 290, 341, 346, 408, 439, 442], "ζ = 1/4": [-85, 78, 90, 137, 148, 162, 164, 191, 204, 247, 263, 281, 289, 332, 352, 402, 438, 441], "ζ = 3/8*": [-62, 109, 129, 142, 158, 166, 187, 196, 208, 237, 256, 268, 288, 321, 357, 396, 437, 439], "ζ = 1/2": [-52, 127, 136, 144, 154, 167, 202, 203, 223, 229, 242, 260, 288, 316, 358, 394, 437, 438]}, "(ζ, ζ, 0)": {"ζ = 0": [-122, 0, 0, 0, 154, 161, 161, 189, 189, 253, 253, 291, 291, 345, 345, 410, 440, 443], "ζ = 1/6*": [-56, 88, 91, 146, 156, 162, 164, 189, 207, 244, 262, 278, 289, 327, 356, 400, 438, 440], "ζ = 1/4": [86, 120, 123, 141, 158, 164, 188, 197, 222, 224, 255, 266, 284, 314, 366, 390, 437, 438], "ζ = 1/3*": [127, 127, 128, 150, 150, 163, 183, 205, 205, 239, 257, 257, 281, 310, 377, 377, 437, 437], "ζ = 1/2": [-52, 127, 136, 144, 154, 167, 202, 203, 223, 229, 242, 260, 288, 316, 358, 394, 437, 438]}, "(0, 0, ζ)": {"ζ = 0": [-122, 0, 0, 0, 154, 161, 161, 189, 189, 253, 253, 291, 291, 345, 345, 410, 440, 443], "ζ = 1/8*": [-114, 45, 45, 81, 155, 155, 157, 192, 192, 253, 253, 292, 292, 343, 343, 386, 445, 456], "ζ = 1/4": [-93, 78, 78, 118, 144, 144, 192, 198, 198, 252, 252, 295, 295, 336, 336, 345, 455, 475], "ζ = 3/8*": [-68, 93, 93, 132, 134, 134, 206, 206, 236, 254, 254, 300, 300, 301, 328, 328, 470, 485], "ζ = 1/2": [-55, 97, 97, 130, 130, 138, 209, 209, 253, 257, 257, 279, 302, 302, 323, 323, 478, 489]}}, "density_of_states": {"bin_width_cm-1": 25, "percent_of_modes": [0, 1, 2, 3, 7, 10, 8, 5, 8, 7, 6, 11, 8, 5, 3, 2, 0, 6, 4, 1], "percent_imaginary": 2.1}, "mean_frequency_cm-1": null, "zero_point_energy_meV_per_atom": null, "vibrational_entropy_J_per_K_mol_atoms": null, "isochoric_heat_capacity_J_per_K_mol_atoms": null}, "structure": {"cell": {"a": 4.863, "c": 3.689}, "sites": [["Co", "3f", 0.5, 0, 0], ["Ge", "1a", 0, 0, 0], ["Si", "2d", "1/3", "2/3", 0.5]], "relaxed_in": "r²SCAN", "starting_structure": "a calculated one from the Alexandria database"}, "ground_state": {"method": "r²SCAN", "program": "our DFT code", "energy_above_hull_meV_per_atom": 99, "magnetic_order": "none"}, "notes_on_the_results": {"notes": ["The imaginary modes weren't calculated again with more k-points, although too few can make one where the bands are steep.", "There are imaginary modes at 6 of the 12 wavevectors that were calculated. The lowest calculated mode is 122i cm⁻¹ at Γ. It has 100% of its kinetic energy on Co, and moves the atoms mostly perpendicular to c. Co moves furthest. So the crystal, as calculated, would distort at 0 K, unless zero-point motion prevents it. Heat can make such a structure stable, which harmonic phonons can't show.", "The sums over the modes don't count as values, since they need every mode to be real. With every imaginary mode, which is 2.1% of all, taken as a real one of the same size, the sums over the zone give a mean frequency of 242 cm⁻¹, a zero-point energy of 44.9 meV per atom, and at 298 K an entropy of 25.9 and a heat capacity of 21.9 J/(K·mol of atoms). The lowest gap in the spectrum runs from 410 to 437 cm⁻¹."]}, "run_times": {"this_property": ["Our DFT code, r²SCAN single point (6 atoms, 2,304 k-points): 24 s on 4 vCPUs (Intel Xeon).", "Our DFT code, r²SCAN single point, 42 runs: from 32 s (6 atoms, 2,304 k-points) to 8.0 min (24 atoms, 576 k-points) on 16 vCPUs, summing to 1.9 h.", "phonopy, phonon spectrum and thermal properties from given force constants (6 atoms): 2 s on 4 vCPUs (Intel Xeon).", "phonopy, phonon density of states from given force constants (6 atoms): 2 s on 4 vCPUs (Intel Xeon).", "phonopy, phonon dispersion from given force constants (6 atoms): 1 s on 4 vCPUs (Intel Xeon).", "Together these used 30 vCPU-hours."]}}